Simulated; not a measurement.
{"formula": "Mn2P2S7", "space_group": "C2", "property": "relaxed structure and formation energy", "method": {"name": "r²SCAN", "program": "dft", "known_error": "On compounds other than oxides and halides in our tests, it missed measured formation enthalpies by 0.06 eV per atom and volumes by 1.6% on average. Its competing phases and elements may have used any of our builds. Put on one zero, their energies agreed within 0.13 meV per atom in nine of ten, but about one magnetic run in fifty ended in another state."}, "notes": ["A learned potential took the relaxation's first steps, and DFT finished it. No distortion of lower symmetry was looked for, except any that an order of spins or orbitals brings, so the crystal may be unstable against one.", "The hull is built from a list of measured and predicted phases of these elements, in the same method. Most of those were relaxed by a learned potential and then loosely by DFT, which in a few left the potential's cell as it was.", "In our tests the cohesive energies of 22 transition metals missed by 0.4 eV per atom on average, and a compound carries its elements' errors in proportion.", "A label such as S1 counts that element's sites, in the structure's order.", "Our list of phases has no other structure of this formula, so none was compared.", "Its gap is called direct or indirect in the zone of the magnetic cell, which is twice as large as the crystal's primitive cell and folds its bands.", "r²SCAN can choose the wrong magnetic order, or give one to a crystal that really has none."], "caution": "Some of these results are doubtful; see the notes after them.", "structure": {"cell": {"a": 10.71, "b": 5.809, "c": 8.414, "beta": 106.9}, "sites": [["Mn", "4c", 0.1974, 0, 0.6495], ["P", "4c", 0.0842, 0.97, 0.2063], ["S", "2a", 0, 0.1929, 0], ["S", "4c", 0.0414, 0.7604, 0.7294], ["S", "4c", 0.1407, 0.2232, 0.3898], ["S", "4c", 0.2306, 0.8027, 0.1524]], "relaxed_in": "r²SCAN", "before_relaxation": {"source": "a calculated one from the Open Quantum Materials Database", "space_group": "C2", "cell": {"a": 10.77, "b": 5.794, "c": 8.334, "beta": 106.11}, "sites": [["Mn", "4c", 0.1981, 0, 0.6536], ["P", "4c", 0.0846, 0.9721, 0.2075], ["S", "2a", 0, 0.1961, 0], ["S", "4c", 0.0417, 0.7601, 0.7289], ["S", "4c", 0.1403, 0.2268, 0.3919], ["S", "4c", 0.2317, 0.805, 0.1515]]}}, "values": {"formation_energy_eV_per_atom": -0.553, "energy_above_hull_meV_per_atom": 54, "cohesive_energy_eV_per_atom": 3.64, "band_gap_eV": 1.92, "gap_is_direct": false, "least_direct_gap_eV": 2.23, "density_g_per_cm3": 2.63, "volume_Å3_per_atom": 22.76, "magnetic_order": "antiferromagnetic", "kind_of_order_is_decided_in_this_method": true, "net_moment_μB_per_formula_unit": 0.0, "dimensions_of_bonding": 3, "is_polar": true, "nearest_neighbours_Å": {"P–S": 2.0, "Mn–S": 2.39}, "neighbours": {"Mn": "4 S (1 at 2.39, 1 at 2.41 and 2 at 2.46 Å) [MnS₄ tetrahedron, angles 100 to 123°]", "P": "4 S at 2.00 to 2.14 Å", "S1": "2 P at 2.14 Å (106° apart)", "S2": "1 P at 2.00 Å and 1 Mn at 2.41 Å (P–S–Mn 107°)", "S3": "1 P at 2.09 Å and 2 Mn at 2.46 Å", "S4": "1 P at 2.01 Å and 1 Mn at 2.39 Å (P–S–Mn 108°)"}, "lowest_mixture_of_other_formulas": [{"formula": "MnPS3", "space_group": "C2/m", "share_of_atoms": 0.909, "formation_energy_eV_per_atom": -0.668, "structure_is_from": "the Materials Project"}, {"formula": "S", "share_of_atoms": 0.091}], "energy_above_that_mixture_meV_per_atom": 54}, "notes_on_the_results": {"notes": ["Through its 4 S, Mn shares corners with 2 Mn (Mn–S–Mn 118°) and 4 P. Through its 4 S, P shares corners with 4 Mn and 1 P (P–S–P 106°).", "The formation energy is relative to antiferromagnetic δ-Mn (lower in r²SCAN than its usual form), black P (measured enthalpies usually start from red P or else from white P, which lies higher) and orthorhombic S₈.", "Without a U, the gap in r²SCAN of a compound with moments on an open d shell can be several times too narrow."]}, "run_times": {"relaxation_and_ground_state": ["The learned potential PET-OMat, first guess at the structure, which DFT may not use (11 atoms): 10 s on 4 vCPUs (AMD EPYC).", "r²SCAN single point, 6 runs (11 atoms, spin-polarised): from 14 s to 19 s (both of those: 48 k-points, light settings) on 4 vCPUs (AMD EPYC), summing to 99 s.", "r²SCAN single point, 9 runs (spin-polarised): from 6 s (22 atoms, 25 k-points, light settings) to 16 s (22 atoms, 100 k-points) on 16 vCPUs (AMD EPYC), summing to 85 s.", "r²SCAN relaxation, 2 runs (spin-polarised): 17 s (11 atoms, 48 k-points, 8 steps) and 17 s (22 atoms, 24 k-points, 6 steps) on 16 vCPUs (AMD EPYC).", "r²SCAN single point with band energies, 3 runs (22 atoms, 100 k-points, spin-polarised): from 26 s (bands at 15 k-points) to 48 s (bands at 62 k-points) on 16 vCPUs (AMD EPYC), summing to 1.8 min.", "Together these used 68 vCPU-minutes."]}}